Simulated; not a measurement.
{"formula": "ThSn2F8", "space_group": "C2/m", "property": "band gap", "method": {"name": "HSE06, without phonons or spin–orbit coupling, but for the values that name the coupling", "program": "dft"}, "notes": ["HSE06's band edges were sought on its k-mesh, at points where the ground state's bands lie at or near their edges, and where its own levels pointed to a narrower gap. So a place that symmetry doesn't fix is usually taken from those bands, and is only rough.", "The change that spin–orbit coupling makes to the gap is from HSE06 made self-consistent with it.", "Coordinates of k are in the reciprocal axes of the conventional cell."], "structure": {"cell": {"a": 14.84, "b": 4.057, "c": 5.8, "beta": 112.62}, "sites": [["Th", "2a", 0, 0, 0], ["Sn", "4i", 0.3139, 0, 0.3333], ["F", "4i", 0.0986, 0, 0.4196], ["F", "4i", 0.152, 0, 0.9868], ["F", "4i", 0.2853, 0, 0.6715], ["F", "4i", 0.4864, 0, 0.1986]], "relaxed_in": "r²SCAN+rVV10", "starting_structure": "a calculated one from the Alexandria database"}, "values": {"band_gap_eV": 5.53, "gap_type": "indirect", "valence_top_at": "near k = (1, 0.44, −0.5)", "conduction_bottom_at": "near k = (1.39, 0, −0.4)", "least_direct_gap_eV": 5.76, "least_direct_gap_at": "near k = (1.29, 0, −0.38)", "band_gap_with_spin_orbit_eV": 5.49, "least_direct_gap_with_spin_orbit_eV": 5.72}, "ground_state": {"method": "r²SCAN+rVV10", "program": "dft", "energy_above_hull_meV_per_atom": 43, "band_gap_eV": 4.7, "band_gap_with_spin_orbit_eV": 4.66, "magnetic_order": "none"}, "notes_on_the_results": {"on_the_method": {"known_error": "In our tests on ten ionic halides to which it gave 4 to 6 eV, HSE06 was 1.1 to 2.6 eV narrower than the measured band gap."}}, "run_times": {"this_property": ["HSE06 single point with band energies, 2 runs (11 atoms, 36 k-points): 15 s (bands at 3 k-points) and 17 s (bands at 8 k-points) on 16 vCPUs (Intel Xeon).", "HSE06+SOC single point with band energies (11 atoms, 36 k-points, bands at 3 k-points): 63 s on 16 vCPUs (Intel Xeon).", "Together these used 25 vCPU-minutes."]}}